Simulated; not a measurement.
{"formula": "IrZnIn", "space_group": "Pmmm", "property": "orbital make-up of the electronic states", "method": {"name": "r²SCAN, with Löwdin's projections of the states", "program": "our DFT code", "known_error": "In our tests on 61 crystals, our DFT code and VASP agreed within 0.05 eV on a centre and 1 point on a share nine times in ten, but another choice of orbitals often changes a share by 10 to 60% of itself, and typically moves a centre by 0.1 eV, or by 0.3 for an early metal's d and 0.7 for a metal's p."}, "notes": ["Our DFT code projects the states on free atoms' orbitals, made orthogonal by Löwdin's method, and our own script averages over energy, so counts and shares are approximate.", "A shell's centre is the mean energy of the middle 80% of its filled states, over all its element's atoms, and its marks are the means around their 10% and 90% points. Its count includes its share of the bonds, so a formally empty shell has one too.", "In our tests against measurement (in arXiv:1505.05245 and arXiv:2007.11150), r²SCAN put the d states of Zn and Cd 1.6 to 3.2 eV too high.", "Energies are from the Fermi level, and states are counted down to −12 eV, or −17 for Zn 3d, In 5s and In 5p. A shell may have gaps between its marks, so its centre is a mean and needn't be a level. Weight in a distant band can pull a mark far out, and the centre too.", "Densities of states are of both spins, and are converged to about 5%, except beside narrow peaks and in dips. Those at the Fermi level are averaged over about 0.1 eV, so beside a steep edge they take in its tail.", "The rest of the states lies in shells that aren't named, such as most elements' outer s, or in no orbital, as between the atoms. Most metals' empty p shells aren't projected on, so their neighbours' counts and shares take in part of that weight.", "These states are calculated without spin–orbit coupling, which would split In 5p and Ir 5d."], "values": {"filled_shells": {"Ir 5d": {"electrons_per_atom": 8.3, "centre_eV": -2.87, "lower_mark_eV": -5.3, "upper_mark_eV": -1.1}, "Zn 3d": {"electrons_per_atom": 10.0, "centre_eV": -7.36, "lower_mark_eV": -7.7, "upper_mark_eV": -6.7}, "In 5s": {"electrons_per_atom": 1.2, "centre_eV": -6.61, "lower_mark_eV": -9.2, "upper_mark_eV": -3.1}, "In 5p": {"electrons_per_atom": 2.2, "centre_eV": -4.09, "lower_mark_eV": -7.8, "upper_mark_eV": -1.1}}, "states_at_the_fermi_level_per_eV_per_atom": 0.27, "mean_states_per_eV_per_atom_in_ranges_from_the_fermi_level": {"−1.5 to 0 eV": 0.44, "−0.3 to 0 eV": 0.29, "0 to 0.3 eV": 0.26, "0 to 1.5 eV": 0.34}, "shares_at_the_fermi_level_percent": {"Ir 5d": 45, "In 5p": 28, "In 5s": 3, "Zn 3d": 2, "the rest": 23}, "states_at_the_fermi_level_per_eV_per_atom_of_its_element": {"Ir 5d": 0.37, "Zn 3d": 0.012, "In 5s": 0.023, "In 5p": 0.22}}, "structure": {"cell": {"a": 2.915, "b": 4.261, "c": 4.585}, "sites": [["Ir", "1a", 0, 0, 0], ["Zn", "1f", 0.5, 0.5, 0], ["In", "1d", 0.5, 0, 0.5]], "relaxed_in": "r²SCAN", "starting_structure": "a calculated one from the Alexandria database"}, "ground_state": {"method": "r²SCAN", "program": "our DFT code", "energy_above_hull_meV_per_atom": 9, "magnetic_order": "none"}, "notes_on_the_results": {"notes": ["Within 1.5 eV of the Fermi level the density of states, per eV and atom and averaged over about 0.1 eV, is highest (0.71) at −1.40 eV. Within 1.5 eV of the Fermi level it is lowest (0.26) at +0.30 eV."]}, "run_times": {"this_property": ["Our DFT code, r²SCAN single point with density of states (3 atoms, 768 k-points, 4,928-point k-mesh for the density of states): 26 s on 4 vCPUs (AMD EPYC)."]}}